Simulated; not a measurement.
{"formula": "LaAg2F6", "space_group": "C2/m", "property": "relaxed structure and formation energy", "method": {"name": "r²SCAN", "program": "dft", "known_error": "On oxides and halides in our tests, it missed measured formation enthalpies by 0.07 eV per atom and volumes by 1% on average. Its competing phases and elements may have used any of our builds. Put on one zero, their energies agreed within 0.13 meV per atom in nine of ten, but about one magnetic run in fifty ended in another state."}, "notes": ["DFT took every step of the relaxation. No distortion of lower symmetry was looked for, except any that an order of spins or orbitals brings, so the crystal may be unstable against one.", "The hull is built from a list of measured and predicted phases of these elements, in the same method. Most of those were relaxed by a learned potential and then loosely by DFT, which in a few left the potential's cell as it was.", "In our tests the cohesive energies of 22 transition metals missed by 0.4 eV per atom on average, and a compound carries its elements' errors in proportion.", "The states at the Fermi level are averaged over about 0.1 eV.", "A label such as F1 counts that element's sites, in the structure's order.", "The formation energy is relative to fcc Ag, double hcp La and F₂ molecules.", "Our list of phases has no other structure of this formula, so none was compared.", "Without a U, r²SCAN can turn an insulating oxide or halide with moments into a metal.", "r²SCAN can give a metal moments that are too large, or that the real one lacks, and can choose the wrong order."], "caution": "Some of these results are doubtful; see the notes after them.", "structure": {"cell": {"a": 11.763, "b": 4.274, "c": 7.569, "beta": 124.77}, "sites": [["Ag", "4i", 0.1852, 0, 0.6304], ["La", "2a", 0, 0, 0], ["F", "4i", 0.005, 0, 0.6961], ["F", "4i", 0.2439, 0, 0.3269], ["F", "4i", 0.3772, 0, 0.955]], "relaxed_in": "r²SCAN", "before_relaxation": {"source": "a calculated one from the Alexandria database", "space_group": "C2/m", "cell": {"a": 12.04, "b": 4.311, "c": 7.66, "beta": 125.17}, "sites": [["Ag", "4i", 0.1835, 0, 0.6342], ["La", "2a", 0, 0, 0], ["F", "4i", 0.0044, 0, 0.6978], ["F", "4i", 0.2404, 0, 0.3213], ["F", "4i", 0.3799, 0, 0.957]]}}, "values": {"formation_energy_eV_per_atom": -2.601, "energy_above_hull_meV_per_atom": 107, "cohesive_energy_eV_per_atom": 4.26, "band_gap_eV": 0.0, "states_at_fermi_level_per_eV_per_atom": 0.39, "unenhanced_sommerfeld_coefficient_mJ_per_K2_per_mol_of_atoms": 0.93, "density_g_per_cm3": 4.98, "volume_Å3_per_atom": 17.37, "magnetic_order": "ferromagnetic", "kind_of_order_is_decided_in_this_method": false, "net_moment_μB_per_formula_unit": 1.0, "dimensions_of_bonding": 3, "is_polar": false, "nearest_neighbours_Å": {"Ag–F": 2.19, "La–F": 2.33}, "neighbours": {"Ag": "6 F (5 at 2.19 to 2.44 and 1 at 2.75 Å)", "La": "8 F (2 at 2.33, 4 at 2.49 and 2 at 2.50 Å) [LaF₈ cube]", "F1": "2 Ag at 2.19 and 2.44 Å and 1 La at 2.33 Å", "F2": "3 Ag (2 at 2.25 and 1 at 2.75 Å) and 1 La at 2.50 Å", "F3": "1 Ag at 2.19 Å and 2 La at 2.49 Å"}, "shortest_distances_of_other_pairs_Å": {"Ag–Ag": 3.61, "Ag–La": 3.78}, "lowest_mixture_of_other_formulas": [{"formula": "LaF3", "space_group": "P-3c1", "share_of_atoms": 0.444, "formation_energy_eV_per_atom": -4.508, "structure_is_from": "the Materials Project"}, {"formula": "Ag3F4", "space_group": "I-42d", "share_of_atoms": 0.389, "formation_energy_eV_per_atom": -1.241, "structure_is_by_analogy": true}, {"formula": "AgF2", "space_group": "Pbca", "share_of_atoms": 0.167, "formation_energy_eV_per_atom": -1.328, "structure_is_from": "the Materials Project"}], "energy_above_that_mixture_meV_per_atom": 107, "lower_form_from_a_second_start": {"space_group": "C2/m", "cell": {"a": 12.153, "b": 4.191, "c": 7.441, "beta": 124.57}, "sites": [["Ag", "4i", 0.1738, 0, 0.6147], ["La", "2a", 0, 0, 0], ["F", "4i", 0.0279, 0, 0.7026], ["F", "4i", 0.2142, 0, 0.3453], ["F", "4i", 0.376, 0, 0.9436]]}}, "notes_on_the_results": {"notes": ["In a separate calculation of its elastic constants at 0 K, a strain lowered the structure's energy, so it came out mechanically unstable. These values are for it undistorted.", "Through its 6 F, Ag shares edges with 3 Ag and 3 La, and corners with 2 Ag (Ag–F–Ag 144°) and 1 La. Through its 8 F, La shares edges with 6 Ag and 2 La, and corners with 2 Ag.", "Started from a learned potential's guess instead, DFT relaxes the crystal into another form, with space group C2/m and 17.34 Å³ per atom, which is 11 meV per atom lower, and which the energy above the hull doesn't count. That form is ferromagnetic, with moments of up to 0.32 μB within atomic spheres.", "Neighbours in that form: Ag has 6 F at 2.21 to 2.42 Å. La has 8 F (2 at 2.41, 2 at 2.42 and 4 at 2.47 Å) [LaF₈ cube]. F1 has 2 Ag at 2.21 and 2.24 Å and 1 La at 2.42 Å. F2 has 3 Ag (1 at 2.32 and 2 at 2.42 Å) and 1 La at 2.41 Å. F3 has 1 Ag at 2.28 Å and 2 La at 2.47 Å. The shortest Ag–Ag distance is 3.55 Å and Ag–La 3.80 Å.", "The other values and the later notes are of the crystal, and not of that form.", "The magnetic order is undecided, since the lowest states are too close to rank with confidence."]}, "run_times": {"relaxation_and_ground_state": ["The learned potential PET-MAD, first guess at the structure, which DFT may not use (9 atoms): 13 s on 4 vCPUs (AMD EPYC).", "r²SCAN single point, 14 runs (9 atoms): from 9 s (135 k-points, light settings) to 20 s (192 k-points, spin-polarised, light settings) on 4 vCPUs (AMD EPYC), summing to 3.3 min.", "r²SCAN single point, 32 runs (spin-polarised): from 5 s (18 atoms, 72 k-points, light settings) to 50 s (36 atoms, 120 k-points) on 16 vCPUs (AMD EPYC), summing to 7.5 min.", "r²SCAN relaxation, 3 runs (9 atoms, spin-polarised): from 11 s (108 k-points, 5 steps) to 19 s (240 k-points, 6 steps) on 16 vCPUs (AMD EPYC), summing to 45 s.", "r²SCAN single point (9 atoms, 135 k-points, spin-polarised, light settings): 46 s on 4 vCPUs (AMD EPYC).", "r²SCAN single point with band energies, 2 runs (9 atoms, 768 k-points, spin-polarised): 23 s (bands at 27 k-points) and 28 s (bands at 396 k-points) on 16 vCPUs (AMD EPYC).", "Together these used 2.7 vCPU-hours."]}}